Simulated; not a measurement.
{"formula": "Cs2Ce2SnS6", "space_group": "C2/m", "property": "spin–orbit splittings at the band edges", "method": {"name": "r²SCAN with spin–orbit coupling", "program": "dft", "known_error": "In our tests on 11 semiconductors with no atom heavier than tellurium, r²SCAN's split-off energies were typically 5% under the measured ones (in Carrier and Wei, arXiv:cond-mat/0403409), while its gaps are usually too narrow, and its spin splittings have had only one test against measurement (Sakano et al., arXiv:1205.3005)."}, "notes": ["The bands, and so the gap, were made self-consistent with spin–orbit coupling, with no atom moved.", "The crystal has an inversion, which with time reversal keeps every level twofold, so no band's spins are split.", "Coordinates of k are in the reciprocal axes of the conventional cell.", "The remaining notes are on the crystal's structure and ground state.", "r²SCAN leaves the 4f electron of trivalent Ce at the Fermi level, which can make an insulator a metal. A partly filled 4f shell has several states in r²SCAN, and a calculation can end in one that is up to 0.1 eV per atom above the lowest."], "caution": "The crystal's structure or ground state is in some doubt; see the notes after the results.", "values": {"r²SCAN_gap_without_the_coupling_eV": 0.49, "r²SCAN_gap_with_the_coupling_eV": 0.41, "valence_top_at": "near k = (0.02, 0.02, 0.1)", "conduction_bottom_at": "near k = (0.02, 0.02, 0.1)", "valence_spin_splitting_meV": 0, "valence_spin_splitting_coefficient_α_eV_Å": 0, "conduction_spin_splitting_meV": 0, "conduction_spin_splitting_coefficient_α_eV_Å": 0}, "structure": {"cell": {"a": 7.143, "b": 12.38, "c": 8.352, "beta": 105.47}, "sites": [["Cs", "4g", 0, 0.1607, 0], ["Ce", "4h", 0, 0.3341, 0.5], ["Sn", "2c", 0, 0, 0.5], ["S", "4i", 0.2896, 0, 0.3213], ["S", "8j", 0.2284, 0.1742, 0.678]], "relaxed_in": "r²SCAN+rVV10", "starting_structure": "a calculated one from the Alexandria database"}, "ground_state": {"method": "r²SCAN+rVV10", "program": "dft", "energy_above_hull_meV_per_atom": 89, "magnetic_order": "none"}, "notes_on_the_results": {"notes": ["Without the coupling, neither edge is a threefold level that lies clear of the other bands, so no split-off energy is given.", "The remaining notes are on the crystal's structure and ground state.", "In r²SCAN+rVV10, a gap as narrow as this crystal's is often half the real one, or less.", "Its Ce comes out tetravalent, with no moment, which is doubtful in a compound without N, O, F or Cl: in our tests Ce was trivalent in all 30 such compounds that had a gap and a measured structure, though most of their formulas ask for that. So the real crystal, if it exists, may have moments on Ce, and then a narrower gap or none, whatever the method's usual error."]}, "run_times": {"this_property": ["r²SCAN single point, 2 runs (11 atoms): 6 s (30 k-points) and 29 s (108 k-points) on 4 vCPUs.", "r²SCAN single point with band energies (11 atoms, 80 k-points, bands at 130 k-points): 23 s on 16 vCPUs (Intel Xeon).", "r²SCAN single point with band energies (11 atoms, 80 k-points, bands at 21 k-points): 13 s on 4 vCPUs (AMD EPYC).", "r²SCAN+SOC single point with band energies (11 atoms, 48 k-points, with a search for the band edges over many further k-points): 15 s on 16 vCPUs (Intel Xeon).", "Together these used 13 vCPU-minutes."]}}